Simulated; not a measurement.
{"series": "RhCl2* → RhCl* + Cl* on Rh(111)", "what_changes": "the layer that covers the face", "about": "These values are gathered from the members' own records, and the series may have further members that aren't given here. A pair of members is compared in the methods that have both. The methods disagree on it if two put it in opposite orders, each by more than any stated margin, and it's otherwise too close to tell if one is within that margin. Signs are counted likewise. A percentage is null where the mean size is within the margin. Agreement between methods doesn't show that they're right.", "quantities": [{"quantity": "the top above the reactants, in eV", "methods_and_checks": ["Plane-wave PAW DFT. rev-vdW-DF2 made the structures and vibrations, from starts that learned potentials proposed, and r²SCAN+rVV10, optB88-vdW and RPBE are single points on those structures. optB88-vdW is close kin to rev-vdW-DF2, so their agreement shows little. RPBE has no dispersion, so it binds large fragments too weakly, to the slab and to each other. A star marks what is adsorbed. Energies are electronic, with no zero-point energy unless they say so. PET-MAD ran with D3 dispersion. A covered cell keeps its whole layer, and no barrier to getting through that is counted. Against 15 barriers of small molecules on Ru, Rh, Ir and NiAl, derived from measurements (three are those of functionals that match molecular beams, one of them RPBE), the mean absolute error was 0.41 eV (46% of the mean size) in rev-vdW-DF2, 0.50 (55%) in r²SCAN+rVV10, 0.35 (39%) in optB88-vdW and 0.16 (18%) in RPBE. On average rev-vdW-DF2 put the 7 from the gas 0.56 eV (77%) too low, the 5 splittings on the surface 0.29 eV (31%) too low and the 3 recombinations 0.28 eV (22%) too high. In rev-vdW-DF2, 29 differences between them of over 0.2 eV (0.87 on average) were 58% off, and 86% had the right sign. So rev-vdW-DF2 missed our pass mark (0.2 eV and 25%, with differences under 50% off and 85% right in sign). RPBE met it. Trends between faces are barely tested. No measured case had a halogen, a precursor or a large ligand, or was on Mo or a silicide. That check is of clean faces. Among spectators only two values were checked, water's binding among O on Ru and CO's barrier to burning among O on Rh (with 0.44 of a layer, against the measured 0.5), and the mean absolute error was 0.18 eV (20% of the mean size) in rev-vdW-DF2, 0.33 (37%) in r²SCAN+rVV10, 0.18 (21%) in optB88-vdW and 0.27 (30%) in RPBE. These are too few for a pass."], "members": [{"member": "none", "rev-vdW-DF2": 0.32, "r²SCAN+rVV10": 0.32, "optB88-vdW": 0.31, "RPBE": 0.29}, {"member": "O*, 10 in the cell, or 9.9 a nm²", "note": "On the lowest proposed path DFT found no saddle, and its products relaxed straight back to the reactants. The path may rise further, so the barrier is a lower bound for it. Its own record lists doubts. ", "rev-vdW-DF2": 0.55, "r²SCAN+rVV10": 0.72, "optB88-vdW": 0.55, "RPBE": 0.37}, {"member": "Si*, 16 in the cell, or 15.9 a nm²", "note": "The Rh–Cl distance is already 2.96 Å in the minimum before this saddle, as such a bond is stretched in the reactant too. Its own record lists doubts.", "rev-vdW-DF2": 0.33, "r²SCAN+rVV10": 0.45, "optB88-vdW": 0.35, "RPBE": 0.3}], "agreement": {"margin": 0.05, "all methods but RPBE": {"on_each_member's_sign": {"agree": 3, "disagree": 0}, "on_each_pair's_order": {"agree": 2, "disagree": 0, "too_close_to_tell": 1}}, "all methods": {"on_each_member's_sign": {"agree": 3, "disagree": 0}, "on_each_pair's_order": {"agree": 2, "disagree": 0, "too_close_to_tell": 1}}, "r²SCAN+rVV10 against rev-vdW-DF2": {"on_each_member's_sign": {"agree": 3, "disagree": 0}, "on_each_pair's_order": {"agree": 2, "disagree": 0, "too_close_to_tell": 1}, "mean_difference": 0.0967, "mean_absolute_difference_as_percent_of_the_mean_size": 24.2, "mean_absolute_difference_in_changes_between_members_as_percent_of_their_mean_size": 73.9}, "optB88-vdW against rev-vdW-DF2": {"on_each_member's_sign": {"agree": 3, "disagree": 0}, "on_each_pair's_order": {"agree": 2, "disagree": 0, "too_close_to_tell": 1}, "mean_difference": 0.00333, "mean_absolute_difference_as_percent_of_the_mean_size": 2.5, "mean_absolute_difference_in_changes_between_members_as_percent_of_their_mean_size": 13.0}, "RPBE against rev-vdW-DF2": {"on_each_member's_sign": {"agree": 3, "disagree": 0}, "on_each_pair's_order": {"agree": 2, "disagree": 0, "too_close_to_tell": 1}, "mean_difference": -0.08, "mean_absolute_difference_as_percent_of_the_mean_size": 20.0, "mean_absolute_difference_in_changes_between_members_as_percent_of_their_mean_size": 65.2}}}]}